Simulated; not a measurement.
{"subject": "Diffusion of one Rh adatom on bare TiN(111), ending in Ti", "series": ["Adatoms on bare TiN(111), ending in Ti, in which the adatom changes", "Rh adatoms on bare faces of compounds and semiconductors, in which the substrate changes"], "substrate": "The cell has Ti₄₈N₃₆O₁₂ and one adatom, in 10.35 × 10.35 Å at 120°, and is 23.7 Å high. The slab was cut from the bulk crystal, with 7 atomic layers, of which 4 are Ti. The lowest 3 are held at the bulk's places. A held layer of O covers its back. Its lattice constants are r²SCAN+rVV10's. This slab's lowest state is magnetic in r²SCAN+rVV10, and more weakly so in RPBE, which wasn't checked against a measurement. In rev-vdW-DF2 the slab's moments of over 0.3 μB are all parallel. The clean slab was relaxed in each semilocal method, also from one random shake, which found nothing lower by over 0.02 eV.", "method": {"rev-vdW-DF2": "Plane-wave PAW in the DFT code, with a cutoff of 510 eV (the middle of a smooth one), 3 × 3 k-points centred on Γ, Gaussian smearing of 0.15 eV extrapolated to zero, and a dipole correction. Spin is collinear, with a free moment. Each site and saddle is converged to 0.03 eV/Å on DFT's own forces, and each saddle's DFT curvature along its path is negative or nearly zero, unless a doubt says otherwise. Forces had an SCF tolerance of 1e-6 eV an atom, which is looser than the default. Each energy had the default, and the program's search for lower electronic states. In a magnetic slab that search keeps the order of the slab's moments.", "r²SCAN+rVV10": "Converged in the same way in the same cell, with a cutoff of 570 eV. Its points began at rev-vdW-DF2's, and it had no search of its own for other sites or paths.", "RPBE": "Converged in the same way in the same cell, with a cutoff of 510 eV. Its points began at rev-vdW-DF2's, and it had no search of its own for other sites or paths.", "search": "The learned potential PET-MAD-S v1.6.0, corrected to this case's 13 rev-vdW-DF2 points, proposed the structures. From 6 unlike places it found 2 sites and traced 2 paths between sites. Exchange with the surface's atoms isn't covered. Every energy here is DFT's, but which sites a saddle joins, and the stability of each point in other directions, rest on that corrected potential.", "left_out": "The energies have no zero-point or thermal part, and no spin–orbit coupling. The cell is neutral, and the surface has no defects but those named."}, "known_errors": ["Against 87 measured barriers on flat faces, mostly of metals, r²SCAN+rVV10's median error is 26% (0.08 eV), more often too high than too low, which misses our mark of 20%. Between cases that share an adatom or a substrate and differ by over 0.1 eV, it has the right order in 169 of 186 pairs, with a mean error of 47% of the mean difference. The measurements have errors too, and those of different laboratories sometimes differ severalfold. Only 9 of them aren't on metals (Ge(001), Si(001), TiO2(110), graphene), and there the median error is 31% (0.09 eV), or 26% in PBEsol.", "Against 26 measured adsorption energies of metal atoms, nearly all on metals, r²SCAN+rVV10's median error is 26% (0.53 eV; always guessing the measured median gives 15%), and it binds too strongly in 21. That misses our mark of 10%.", "A harder search from other starts, begun on another potential, was made for 19 random cases of this sort (4 slower ones, on the less symmetric faces above all, had not ended, and may do worse). It changed 1 of 18 barriers by over 0.03 eV (+0.12 eV), and 3 more had a value in only one of the searches. Rearranged structures are only met by chance, and it met one over 0.1 eV below the usual search's lowest in 4 of those cases. In one its lowest site was 0.1 eV (3%) lower.", "Thicker or wider slabs of this sort weren't tried with an adatom."], "meanings": "An adsorption energy is from the clean slab and the free atom, and is negative where the atom binds. A barrier for hopping is the highest saddle on the lowest route that was found from the adatom's lowest site to a copy of it, less that site's energy. A structure counts as rearranged, and not as a site, if an atom of the slab has left its place, or if the adatom lies over 2 Å below where it would touch the slab from above (by covalent radii).", "doubts": ["Some of these results are doubtful; see the notes after them."], "energies_eV": {"barrier for hopping, in the easiest direction": {"rev-vdW-DF2": 0.209, "r²SCAN+rVV10": 0.214, "RPBE": 0.2}, "adsorption energy": {"rev-vdW-DF2": -6.736, "r²SCAN+rVV10": -6.167, "RPBE": -5.748}}, "agreement_between_methods": ["The barrier for hopping spans 0.014 eV among these 3 methods, or 7% of their mean size.", "The adsorption energy spans 0.988 eV among these 3 methods, or 16% of their mean size.", "They agree on the sign of each energy that more than one of them gives."], "rates_per_second": {"about": "At 25, 100, 250 and 400 °C, for crossing one copy of that saddle from the site that its barrier counts from, by transition-state theory with no tunnelling or recrossing. Every method takes rev-vdW-DF2's prefactors, which treat the adatom alone, on a held slab, as a quantum harmonic oscillator. The prefactors haven't been checked against measurements, and an error of 0.1 eV in a barrier changes a rate 49-fold at 25 °C and 5.6-fold at 400 °C.", "hopping, in the easiest direction": {"prefactor": "1.7e12, 1.7e12, 1.7e12, 1.7e12 (from vibrations of 2.2, 2.2 and 6.1 THz at the site, and 3.0 and 6.0 THz across the saddle)", "rev-vdW-DF2": "5.1e8, 2.6e9, 1.7e10, 4.7e10", "r²SCAN+rVV10": "4.2e8, 2.2e9, 1.5e10, 4.3e10", "RPBE": "7.2e8, 3.4e9, 2.0e10, 5.5e10", "fastest_over_slowest": "1.7, 1.5, 1.4, 1.3"}}, "routes_in_rev-vdW-DF2": {"barrier for hopping, in the easiest direction": "Routes of this height span the whole plane. On the corrected potential one of them has 2 moves, of 1.7 and 1.7 Å, and advances by (0.0, 3.0) Å."}, "sites_and_saddles_in_rev-vdW-DF2": {"lowest site": {"nearest_neighbours_A": "3 Ti at 2.44", "height_over_the_clean_slab's_outermost_atom_A": 1.82, "most_displaced_atom_of_the_slab": "Ti, by 0.08 Å", "adatom's_Bader_charge_e": -1.09, "adatom's_Hirshfeld_moment_muB_along_the_top_layer's": -0.04, "change_in_the_work_function_eV": -0.14, "atoms_around_the_adatom_A": "Rh 0.00 0.00 0.00; Ti 0.83 -1.43 -1.79; Ti -1.66 0.00 -1.79; Ti 0.83 1.43 -1.79; N -0.86 -1.50 -2.96; N 1.73 0.00 -2.96; N -0.86 1.50 -2.96; Ti -1.72 -2.98 -1.82; Ti 3.44 0.00 -1.82; Ti -1.72 2.98 -1.82; Ti 0.00 0.00 -4.19"}, "saddle of the hop": {"energy_over_the_lowest_site_eV": 0.209, "nearest_neighbours_A": "1 Ti at 2.34, 1 Ti at 2.35", "height_over_the_clean_slab's_outermost_atom_A": 1.82, "most_displaced_atom_of_the_slab": "Ti, by 0.11 Å", "adatom's_Bader_charge_e": -1.09, "adatom's_Hirshfeld_moment_muB_along_the_top_layer's": -0.04, "change_in_the_work_function_eV": -0.13, "adatom's_rough_share_of_the_motion_along_the_path": 0.98, "atoms_around_the_adatom_A": "Rh 0.00 0.00 0.00; Ti 1.34 -0.62 -1.82; Ti -1.21 0.85 -1.82; Ti -1.18 -2.04 -1.76; N -0.36 -0.62 -3.01; Ti 1.32 2.29 -1.75; N 2.23 0.88 -2.94; N -0.36 2.37 -2.94"}, "other site 1": {"energy_over_the_lowest_site_eV": 0.133, "nearest_neighbours_A": "3 Ti at 2.45", "height_over_the_clean_slab's_outermost_atom_A": 1.81, "most_displaced_atom_of_the_slab": "N, by 0.10 Å", "adatom's_Bader_charge_e": -1.08, "adatom's_Hirshfeld_moment_muB_along_the_top_layer's": -0.06, "change_in_the_work_function_eV": -0.1, "atoms_around_the_adatom_A": "Rh 0.00 0.00 0.00; Ti 1.67 0.00 -1.78; Ti -0.84 1.45 -1.78; Ti -0.84 -1.45 -1.78; N 0.00 0.00 -3.01; Ti 1.71 2.97 -1.80; Ti 1.71 -2.97 -1.80; Ti -3.43 0.00 -1.80; N 2.59 1.50 -2.92; N 0.00 2.99 -2.92; N 2.59 -1.50 -2.92; N -2.60 1.49 -2.92; N 0.00 -3.00 -2.92; N -2.60 -1.49 -2.92"}}, "clean_surface": {"work_function_eV": {"rev-vdW-DF2": 4.71, "r²SCAN+rVV10": 4.57, "RPBE": 4.34}, "top_layer's_d_band_centre_from_the_Fermi_level_eV": {"rev-vdW-DF2": {"Ti": 1.06}}, "largest_Hirshfeld_moment_of_an_atom_muB": {"rev-vdW-DF2": 0.62, "r²SCAN+rVV10": 0.79, "RPBE": 0.7}}, "free_atom": {"moment_muB": {"rev-vdW-DF2": 3.0, "r²SCAN+rVV10": 3.0, "RPBE": 3.0}}, "notes_on_the_results": {"doubts": ["For the saddle of the hop and other site 1, the program warned in rev-vdW-DF2 that it couldn't confirm the electronic state as the lowest.", "For the saddle of the hop and other site 1, the program warned in r²SCAN+rVV10 that it couldn't confirm the electronic state as the lowest.", "For the lowest site and other site 1, the program warned in RPBE that it couldn't confirm the electronic state as the lowest."]}, "run_times": ["r²SCAN+rVV10 relaxation of a clean slab (96 atoms): 1,383 s on 16 vCPUs (AMD EPYC).", "rev-vdW-DF2 relaxation of a clean slab, 2 runs (96 atoms): 55 to 459 s each on 16 vCPUs (AMD EPYC).", "search for sites and paths on the learned potential PET-MAD-S v1.6.0 (97 atoms): 143 s on 8 vCPUs (AMD EPYC).", "rev-vdW-DF2 single points that steer the search in the DFT code, 2 runs (97 atoms): 500 to 1,006 s each on 16 vCPUs (AMD EPYC, Intel Xeon).", "search for sites and paths on the learned potential PET-MAD-S v1.6.0, corrected to the DFT points so far, 3 runs (97 atoms): 91 to 217 s each on 8 vCPUs (AMD EPYC).", "rev-vdW-DF2 points that settle a minimum, and its search for lower states, in the DFT code, 2 runs (97 atoms): 1,241 to 1,501 s each on 16 vCPUs (AMD EPYC, AMD EPYC 9R45).", "rev-vdW-DF2 points that settle a saddle, and its search for lower states, in the DFT code (97 atoms): 1,439 s on 16 vCPUs (AMD EPYC).", "rev-vdW-DF2 single point of a clean slab, with the search for lower states, in the DFT code (96 atoms): 538 s on 16 vCPUs (AMD EPYC).", "rev-vdW-DF2 states of a free atom in the DFT code (1 atoms): 38 s on 8 vCPUs (AMD EPYC).", "rev-vdW-DF2 single points for the adatom's vibrations in the DFT code, 2 runs (97 atoms): 831 to 878 s each on 16 vCPUs (Intel Xeon, Intel Xeon 6975P-C).", "r²SCAN+rVV10 single point of a clean slab, with the search for lower states, in the DFT code (96 atoms): 1,180 s on 16 vCPUs (AMD EPYC).", "r²SCAN+rVV10 states of a free atom in the DFT code (1 atoms): 56 s on 8 vCPUs (AMD EPYC).", "r²SCAN+rVV10 points that settle a minimum, and its search for lower states, in the DFT code, 2 runs (97 atoms): 3,223 to 3,642 s each on 32 vCPUs (AMD EPYC, Intel Xeon).", "r²SCAN+rVV10 points that settle a saddle, and its search for lower states, in the DFT code (97 atoms): 2,542 s on 32 vCPUs (Intel Xeon).", "RPBE relaxation of a clean slab, 2 runs (96 atoms): 45 to 466 s each on 16 vCPUs (AMD EPYC).", "RPBE single point of a clean slab, with the search for lower states, in the DFT code (96 atoms): 516 s on 16 vCPUs (AMD EPYC).", "RPBE states of a free atom in the DFT code (1 atoms): 24 s on 8 vCPUs (AMD EPYC).", "RPBE points that settle a minimum, and its search for lower states, in the DFT code, 2 runs (97 atoms): 1,105 to 2,328 s each on 16 vCPUs (AMD EPYC).", "RPBE points that settle a saddle, and its search for lower states, in the DFT code (97 atoms): 1,596 s on 16 vCPUs (Intel Xeon)."]}